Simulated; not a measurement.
{"molecule": "AsHPh", "what": "The cross section and rate for the ionisation of hydrido(phenyl)arsenic by electrons, with its polarisability, in the gas", "formula": "C6H6As", "ligands": {"Ph": "phenyl"}, "about": "Each species is calculated as one molecule in vacuum, in its lowest form found. Molecules are chosen to fill series, and some have never been made.", "series": ["The ions of MHPh, in the gas", "The ions of AsHX, in the gas"], "method": {"structure": "The lowest form found of the neutral, a doublet, from starts that the learned potential OrbMol-v2 proposed. It was relaxed in ωB97X-D3(BJ), in PySCF.", "cross_section": "The binary-encounter-Bethe (BEB) model of Kim and Rudd (Phys. Rev. A 50, 3954), a formula with no fitted constant, on the binding and kinetic energies of Hartree–Fock orbitals from PySCF 2.15.1. Those are in def2-TZVP. The level with the largest share (94%) of the orbital that ωB97X-D3(BJ)'s ion lacks is moved to ωB97M-V's vertical ionisation energy, as is any that lies above that, and the others keep Hartree–Fock's energies, which are often too deep. The rates depend strongly on those levels, so they're rougher than the peak. It's the total over all the ions that a collision gives, but leaves out excitation followed by autoionisation. Orbitals of like energies are listed together. Atoms beyond Ne have that basis uncontracted, and SBKJC core potentials, after Huo and Kim (Chem. Phys. Lett. 319, 576). Ionisation from those cores is left out.", "on_G₀W₀'s_levels": "The same sum, on ωB97X-D3(BJ)'s orbitals in that basis, with their binding energies from PySCF's G₀W₀ (density-fitted, by analytic continuation), and with no level moved. Each estimates a band of the photoelectron spectrum, without spin–orbit coupling, though beyond about 20 eV a real band often breaks up into satellites. Levels that DFT puts deeper than 40 eV only keep DFT's energies, and are marked so. A level's make-up is Löwdin's, in the free atoms' orbitals. Each spin has levels of its own, which only roughly stand for the ion's multiplets.", "dipole_and_polarisability": "ωB97M-V without its VV10 term, in PySCF, with all electrons in x2c-TZVPPall and diffuse functions. The polarisability is the electronic part alone, from the dipole in small static fields."}, "checks_against_measurements": ["On 13 measured peak cross sections of main-group molecules (etchants, CO2 and halides of Si, Ga, Ge and Sn), BEB on Hartree–Fock's levels is off by a mean of 1.54 Å² (20.6%), and it misses the limits that were set beforehand (20% in values, 50% in their differences, and 85% of those with the right sign). Its mean signed error is -9.8%, and its largest is 3.71 Å². Its differences between related molecules are 38% off, and 10 of the 11 that are clearly not zero have the right sign. On those 13, BEB on G₀W₀'s levels is off by 22.7%, and misses the limits too. On 7 more (alcohols, oxides of nitrogen and C2H2), which are too few to judge, the two are off by 12.5% and 20.6%, or 16.1% and 19.5% with a rough value for SiMe4.", "The rates, and the cross sections away from the peak, aren't checked.", "On 240 measured photoelectron bands up to 20 eV, of 50 small closed-shell molecules with no metal (matched in order), G₀W₀ is off by a mean of 0.24 eV (1.6%) and at most 1.0 eV, which passes the limit of 3% that was set beforehand. On 58 measured first bands of closed shells, many with heavy atoms, G₀W₀ is off by a mean of 0.15 eV (1.3%) and at most 0.5 eV, which passes the limit of 3% that was set beforehand. Radicals' aren't checked.", "On 16 measured polarisabilities (of hydrides, halides, three metallocenes and OsO4), ωB97M-V is off by a mean of 0.31 Å³ (3.6%), which passes the limit of 6% that was set beforehand, as do its trends. It had no case like this one, so this counts as unchecked."], "vertical_ionisation_energy_eV": {"ωB97M-V": 7.69, "PBE0-D3(BJ)": 7.68, "r²SCAN-D4": 7.72, "B2GP-PLYP-D3(BJ)": 7.52, "CCSD(T)": 7.68}, "Hartree–Fock_orbitals_[binding_eV,kinetic_eV,electrons]": [[8.6, 20.9, 1, "moved to the ionisation energy"], [9.9, 29.3, 2], [10.1, 27.8, 1], [10.4, 19.2, 1], [10.7, 21.9, 2], [12.6, 25.7, 1], [12.6, 28.5, 1], [13.5, 36.9, 2], [14.0, 24.0, 2], [14.9, 32.5, 2], [16.0, 32.1, 2], [17.0, 35.8, 4], [18.5, 25.9, 1], [18.9, 27.2, 1], [20.5, 21.9, 1], [21.1, 29.2, 1], [22.5, 38.3, 2], [22.7, 34.1, 1], [23.5, 24.6, 1], [27.8, 41.4, 4], [31.4, 38.9, 2], [305.8, 435.9, 12]], "BEB_cross_section_Å²": {"8 eV": 0.048, "10 eV": 0.387, "12 eV": 1.42, "15 eV": 3.35, "20 eV": 6.83, "30 eV": 11.9, "50 eV": 15.8, "70 eV": 16.5, "100 eV": 15.8, "200 eV": 12.3, "500 eV": 7.08, "1000 eV": 4.26}, "its_peak": {"eV": 69, "Å²": 16.5}, "BEB_rate_coefficient_for_Maxwellian_electrons_m³_per_s": {"kT = 2 eV": {"value": 7.4e-16, "with_the_methods'_highest_and_lowest_ionisation_energies": [7.3e-16, 7.9e-16]}, "kT = 3 eV": {"value": 4.8e-15, "with_the_methods'_highest_and_lowest_ionisation_energies": [4.8e-15, 5e-15]}, "kT = 5 eV": {"value": 2.7e-14, "with_the_methods'_highest_and_lowest_ionisation_energies": [2.7e-14, 2.7e-14]}, "kT = 10 eV": {"value": 1.2e-13, "with_the_methods'_highest_and_lowest_ionisation_energies": [1.2e-13, 1.3e-13]}}, "on_G₀W₀'s_levels": {"G₀W₀_levels_[binding_eV,kinetic_eV,electrons,make-up]": [[7.8, 20.6, 1, "68% As 4p, 31% C 2p"], [9.5, 29.4, 3, "96% C 2p"], [10.0, 21.4, 1, "56% As 4p"], [10.1, 24.1, 1, "73% C 2p, 25% As 4p"], [10.3, 22.7, 1, "54% As 4p, 21% C 2p"], [11.8, 27.9, 2, "40% C 2p, 30% H 1s"], [12.4, 37.3, 2, "68% C 2p, 30% H 1s"], [12.8, 24.8, 2, "94% C 2p"], [13.7, 32.9, 2, "60% C 2p, 26% H 1s"], [14.7, 33.0, 2, "72% C 2p, 25% H 1s"], [15.4, 36.5, 4, "68% C 2p"], [17.0, 27.1, 2, "52% C 2p, 28% H 1s"], [18.5, 26.9, 1, "44% C 2p, 22% As 4s"], [18.8, 31.6, 1, "45% C 2p"], [19.8, 39.1, 2, "51% C 2p, 30% C 2s"], [20.0, 29.2, 1, "40% C 2p, 24% As 4s"], [20.4, 24.5, 1, "36% As 4s, 33% C 2p"], [23.7, 41.7, 4, "59% C 2s, 27% C 2p"], [26.5, 39.4, 2, "72% C 2s"], [280.0, 435.4, 12, "99% C 1s", "DFT's"]], "BEB_cross_section_Å²": {"8 eV": 0.0228, "10 eV": 0.462, "12 eV": 1.69, "15 eV": 4.08, "20 eV": 8.18, "30 eV": 13.9, "50 eV": 18.1, "70 eV": 18.6, "100 eV": 17.7, "200 eV": 13.6, "500 eV": 7.81, "1000 eV": 4.69}, "its_peak": {"eV": 66, "Å²": 18.6}, "BEB_rate_coefficient_for_Maxwellian_electrons_m³_per_s": {"kT = 2 eV": 8.7e-16, "kT = 3 eV": 5.7e-15, "kT = 5 eV": 3.2e-14, "kT = 10 eV": 1.5e-13}, "agreement": "Its first level, at 7.85 eV, is 2% above ωB97M-V's vertical ionisation energy. Its peak is 13% above that on Hartree–Fock's levels, and its rate at kT = 3 eV is 19% above theirs."}, "in_ωB97M-V": {"dipole_moment_D": 1.17, "mean_polarisability_Å³": 15.7}, "atoms_in_ωB97X-D3(BJ)_Å": "As 0.000 0.000 0.000; H 0.396 -0.699 1.295; C 1.751 -0.014 -2.261; C 2.898 -0.311 -2.994; C 3.928 -1.055 -2.411; C 3.803 -1.501 -1.091; C 2.656 -1.204 -0.356; C 1.612 -0.455 -0.930; H 0.948 0.570 -2.724; H 2.992 0.039 -4.026; H 4.829 -1.289 -2.985; H 4.606 -2.085 -0.633; H 2.567 -1.556 0.675", "run_times": ["ωB97X-D3(BJ) relaxations of a neutral species, with its vibrations, and its single points in four functionals and with spin–orbit coupling, and its ions at that structure, its Hartree–Fock orbitals and its dipole in small fields, in PySCF (13 atoms): 744 s on 8 vCPUs (AMD EPYC).", "ωB97X-D3(BJ) single points of a neutral and its cation, with the neutral's Hartree–Fock orbitals and G0W0 levels, in PySCF (13 atoms): 169 s on 4 vCPUs (AMD EPYC)."]}